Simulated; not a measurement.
{"material": "amorphous Hf₀.₅Si₀.₅O₁.₂₂N₀.₅₂ on Si", "family": "amorphous insulators on silicon, germanium and other cubic channels", "design": {"channel": "Si", "host": "Si", "guest": "Hf", "share": 0.5, "nitrogen": 0.3}, "what": "one periodic stack of amorphous Hf₀.₅Si₀.₅O₁.₂₂N₀.₅₂ and Si(001), with two interfaces", "formula": "Hf23N28O66Si111", "method": "A stack is periodic, with two abrupt interfaces on Si(001), and has no native oxide, interlayer, hydrogen or fixed charge. The insulator has just enough extra anions to take the electrons of the faces' cut bonds. The insulator was melted and quenched between the faces by the learned potential PET-MAD, with every mass set to 25 u, under restraints that keep the channel whole, its back bonds free of anions, the anions apart and the film unpolarised. Then r²SCAN relaxed it for up to about eight steps at one k-point, with the channel's inner planes held, and lined up the two sides by the potentials at their atoms. The insulator's edges are medians over 6 cells of the glass alone, which PET-MAD quenched and r²SCAN relaxed. They are from PBE0 with 1/ε∞ of exact exchange, in one snapshot of PET-MAD's zero-point and 300 K vibrations. The channel's edges are HSE06's at r²SCAN's lattice, with the valence edge raised as spin–orbit coupling raises r²SCAN's. The code is our DFT code, but for the channel's lattice and spin–orbit shift and the glass's ε∞, which are VASP's.", "check_against_measurements": {"summary": "This method failed its check, against internal photoemission from one group on 12 channels and photoemission from seven groups on silicon. Between channels, a change in the insulator's conduction edge over the channel's valence edge was 0.68 eV off (root mean square), where 0.5 was allowed and predicting no change gives 0.70. A change of insulator was 0.69 eV off for electrons, against 0.64, and 0.87 for holes, against 0.92. Without silica, both were about twice as far off as predicting no change. Against internal photoemission, the conduction edges of insulators other than silica lay 0.5 eV too low on silicon, on average, and 0.5 eV too high on germanium. Barriers for holes were 0.7 eV too high on average, and Al₂O₃'s and HfO₂'s on silicon 0.9 to 2.3 eV too high. Nine of the alloy channels weren't compared, SiGe among them. The channel's gap, which the barrier for electrons subtracts, is unchecked, as are the density, the permittivity and the bonds.", "properties": {}}, "caveats": ["The potential feels no long-range field, and it sets where the ions near the interface end up, and so the interface's dipole. Melting eight pairs again in r²SCAN moved their mean barriers by up to 0.7 eV, and the standard errors leave that out.", "A stack has a gap if r²SCAN gives it over 0.3 eV at its one k-point. The others are averaged in, and the mean is unsound if they are the majority.", "By our own rule, a cell is partly crystallised if its cations' strongest Bragg peak is over half a perfect crystal's. Glassy ones have 0.15 to 0.4 of it, and some lie between.", "The hybrid's gaps of these glasses can miss those of real films by about 2 eV either way. Silica's is 9.9 eV against a measured 8.9 (Afanas'ev and Stesmans, 2000)."], "against_photoemission": "This very pair wasn't compared. In the check's Si₀.₅₇Hf₀.₄₃O₁.₂₆N₀.₄₉ on Si, the insulator's conduction edge over the channel's valence edge is 0.38 eV above one group's measured value, and the barrier for holes is 0.60 eV above one group's measured value. Nitrogen moves the valence edge, and this design may miss by another amount.", "this_stack": {"electron_barrier_ev": 3.207, "hole_barrier_ev": 1.163, "r2scan_gap_at_one_k_point_ev": 0.184}, "mean_of_all_stacks": {"electron_barrier_ev": 1.507, "hole_barrier_ev": 2.865, "percent_with_a_gap": 80.0}, "partly_crystallised": false, "strongest_bragg_peak_of_the_cations": 0.171, "mean_atom_of_the_channel_faces": {"bonds_to_insulator_anions": 1.812, "bonds_to_insulator_cations": 0.062, "bonds_along_the_face": 0.25, "share_with_under_four_bonds": 0.0}, "largest_force_left_ev_angstrom": 0.897, "quench_ps": 13.8, "structure_from_learned_potential": {"lattice_angstrom": [[10.88, 0.0, 0.0], [0.0, 10.88, 0.0], [0.0, 0.0, 31.535]], "sites_fractional": [["Si", 0.0405, 0.0294, 0.4354], ["Si", 0.2053, 0.1968, 0.4308], ["Si", 0.0258, 0.5226, 0.4319], ["Si", 0.2794, 0.7659, 0.4373], ["Si", 0.4773, 0.9952, 0.4309], ["Si", 0.7735, 0.268, 0.4206], ["Si", 0.5245, 0.5287, 0.4319], ["Si", 0.7396, 0.7351, 0.4311], ["Si", 0.1281, 0.3705, 0.3915], ["Si", 0.3646, 0.1226, 0.3855], ["Si", 0.1337, 0.8743, 0.3923], ["Si", 0.3796, 0.6306, 0.3891], ["Si", 0.6208, 0.3799, 0.3862], ["Si", 0.8885, 0.1164, 0.3876], ["Si", 0.6285, 0.8829, 0.3905], ["Si", 0.8807, 0.6265, 0.3882], ["Si", 0.0035, 0.2525, 0.3453], ["Si", 0.2463, 0.9949, 0.3439], ["Si", 0.004, 0.7552, 0.3467], ["Si", 0.2537, 0.499, 0.3473], ["Si", 0.496, 0.2504, 0.3452], ["Si", 0.753, 0.0, 0.3455], ["Si", 0.5041, 0.7553, 0.3459], ["Si", 0.7528, 0.5025, 0.3448], ["Si", 0.125, 0.125, 0.3019], ["Si", 0.375, 0.375, 0.3019], ["Si", 0.125, 0.625, 0.3019], ["Si", 0.375, 0.875, 0.3019], ["Si", 0.625, 0.125, 0.3019], ["Si", 0.875, 0.375, 0.3019], ["Si", 0.625, 0.625, 0.3019], ["Si", 0.875, 0.875, 0.3019], ["Si", 0.0, 0.0, 0.2588], ["Si", 0.25, 0.25, 0.2588], ["Si", 0.0, 0.5, 0.2588], ["Si", 0.25, 0.75, 0.2588], ["Si", 0.5, 0.0, 0.2588], ["Si", 0.75, 0.25, 0.2588], ["Si", 0.5, 0.5, 0.2588], ["Si", 0.75, 0.75, 0.2588], ["Si", 0.125, 0.375, 0.2156], ["Si", 0.375, 0.125, 0.2156], ["Si", 0.125, 0.875, 0.2156], ["Si", 0.375, 0.625, 0.2156], ["Si", 0.625, 0.375, 0.2156], ["Si", 0.875, 0.125, 0.2156], ["Si", 0.625, 0.875, 0.2156], ["Si", 0.875, 0.625, 0.2156], ["Si", 0.0, 0.25, 0.1725], ["Si", 0.25, 0.0, 0.1725], ["Si", 0.0, 0.75, 0.1725], ["Si", 0.25, 0.5, 0.1725], ["Si", 0.5, 0.25, 0.1725], ["Si", 0.75, 0.0, 0.1725], ["Si", 0.5, 0.75, 0.1725], ["Si", 0.75, 0.5, 0.1725], ["Si", 0.125, 0.125, 0.1294], ["Si", 0.375, 0.375, 0.1294], ["Si", 0.125, 0.625, 0.1294], ["Si", 0.375, 0.875, 0.1294], ["Si", 0.625, 0.125, 0.1294], ["Si", 0.875, 0.375, 0.1294], ["Si", 0.625, 0.625, 0.1294], ["Si", 0.875, 0.875, 0.1294], ["Si", 0.998, 0.9954, 0.0858], ["Si", 0.2542, 0.2508, 0.088], ["Si", 0.9983, 0.4984, 0.0868], ["Si", 0.2516, 0.754, 0.0845], ["Si", 0.4933, 0.0004, 0.0863], ["Si", 0.7504, 0.2479, 0.0846], ["Si", 0.4995, 0.4971, 0.0844], ["Si", 0.7516, 0.7492, 0.0853], ["Si", 0.1254, 0.3691, 0.0461], ["Si", 0.3687, 0.127, 0.0424], ["Si", 0.1234, 0.8778, 0.04], ["Si", 0.3774, 0.6285, 0.0412], ["Si", 0.6188, 0.3638, 0.04], ["Si", 0.8653, 0.1088, 0.0419], ["Si", 0.6173, 0.8723, 0.0446], ["Si", 0.8724, 0.6158, 0.0422], ["Si", 0.0261, 0.2118, 0.008], ["Si", 0.1996, 0.0541, 0.0019], ["Si", 0.0173, 0.7238, 0.0011], ["Si", 0.2287, 0.5154, 0.0034], ["Si", 0.5099, 0.2199, 0.9938], ["Si", 0.7129, 0.0024, 0.9958], ["Si", 0.5296, 0.7295, 0.9962], ["Si", 0.7273, 0.5065, 0.9979], ["O", 0.1898, 0.4637, 0.8837], ["Hf", 0.4217, 0.4237, 0.5313], ["O", 0.9335, 0.9799, 0.5766], ["Hf", 0.6804, 0.6899, 0.5136], ["N", 0.6667, 0.5605, 0.678], ["Hf", 0.2247, 0.6411, 0.9172], ["O", 0.7842, 0.5333, 0.5292], ["Si", 0.1214, 0.7512, 0.5958], ["N", 0.7722, 0.5802, 0.7721], ["O", 0.4237, 0.4245, 0.8674], ["O", 0.2086, 0.0757, 0.8056], ["Hf", 0.5672, 0.9082, 0.7349], ["Si", 0.6313, 0.2244, 0.6952], ["N", 0.4477, 0.2389, 0.5368], ["Hf", 0.8588, 0.3777, 0.4985], ["Si", 0.7242, 0.5394, 0.9035], ["Hf", 0.6549, 0.3965, 0.7887], ["O", 0.1695, 0.7285, 0.7098], ["O", 0.2551, 0.0426, 0.9542], ["Si", 0.2758, 0.8129, 0.7303], ["O", 0.5178, 0.1341, 0.6831], ["N", 0.1449, 0.4807, 0.7119], ["Si", 0.2755, 0.5953, 0.5994], ["O", 0.1101, 0.1688, 0.5845], ["Si", 0.8148, 0.0633, 0.5883], ["Si", 0.0754, 0.619, 0.7214], ["O", 0.9567, 0.7726, 0.9584], ["Si", 0.9968, 0.2581, 0.576], ["Hf", 0.3599, 0.853, 0.5327], ["N", 0.3916, 0.8298, 0.6936], ["O", 0.0167, 0.6559, 0.7669], ["N", 0.946, 0.0314, 0.6766], ["Hf", 0.1472, 0.6181, 0.5117], ["N", 0.2697, 0.5145, 0.5514], ["N", 0.2744, 0.7391, 0.4906], ["O", 0.8711, 0.1975, 0.5988], ["O", 0.5387, 0.8004, 0.5326], ["N", 0.3036, 0.2957, 0.758], ["O", 0.0275, 0.9169, 0.799], ["O", 0.3918, 0.9252, 0.8959], ["Hf", 0.673, 0.7347, 0.8146], ["N", 0.9828, 0.4815, 0.8239], ["Si", 0.1629, 0.1146, 0.8545], ["N", 0.1293, 0.6101, 0.6213], ["O", 0.5591, 0.7722, 0.6315], ["O", 0.7417, 0.9951, 0.6295], ["N", 0.0773, 0.6694, 0.8783], ["O", 0.7836, 0.6745, 0.9134], ["Hf", 0.3241, 0.3363, 0.906], ["Hf", 0.6186, 0.8863, 0.587], ["O", 0.1291, 0.8805, 0.6234], ["O", 0.7106, 0.3248, 0.543], ["Si", 0.7949, 0.9954, 0.681], ["O", 0.8034, 0.2947, 0.7928], ["Hf", 0.35, 0.1669, 0.7039], ["O", 0.8647, 0.7217, 0.8268], ["O", 0.7371, 0.2343, 0.4705], ["O", 0.0376, 0.1947, 0.8498], ["Hf", 0.7675, 0.6722, 0.7144], ["O", 0.2722, 0.2263, 0.4769], ["O", 0.4434, 0.9538, 0.5892], ["O", 0.9507, 0.6156, 0.6904], ["Si", 0.3688, 0.1393, 0.5043], ["O", 0.0017, 0.4993, 0.4846], ["O", 0.3845, 0.5666, 0.633], ["O", 0.4389, 0.2725, 0.9534], ["O", 0.6491, 0.3119, 0.6532], ["Si", 0.1107, 0.011, 0.7728], ["O", 0.391, 0.5352, 0.7328], ["O", 0.295, 0.0206, 0.5217], ["O", 0.6166, 0.1164, 0.9843], ["O", 0.6266, 0.6163, 0.991], ["O", 0.826, 0.2525, 0.8995], ["Hf", 0.0349, 0.4501, 0.655], ["O", 0.7634, 0.7848, 0.5624], ["N", 0.3778, 0.6748, 0.8829], ["O", 0.3879, 0.8794, 0.4427], ["Hf", 0.915, 0.8661, 0.5259], ["O", 0.4926, 0.7803, 0.9504], ["Si", 0.9099, 0.5991, 0.7983], ["O", 0.5784, 0.5621, 0.9011], ["O", 0.4368, 0.0656, 0.7574], ["N", 0.7495, 0.1295, 0.7061], ["Hf", 0.4988, 0.6533, 0.6729], ["O", 0.0125, 0.394, 0.5946], ["Si", 0.4695, 0.7968, 0.8986], ["Si", 0.2528, 0.9398, 0.9157], ["Hf", 0.9001, 0.3143, 0.8443], ["Hf", 0.3835, 0.1936, 0.8023], ["O", 0.3341, 0.3397, 0.6806], ["Hf", 0.3284, 0.9002, 0.6357], ["Si", 0.2877, 0.4152, 0.7226], ["O", 0.564, 0.5159, 0.5581], ["O", 0.123, 0.6188, 0.9865], ["Si", 0.8781, 0.3497, 0.9326], ["N", 0.8001, 0.7858, 0.4782], ["N", 0.7679, 0.4527, 0.9488], ["O", 0.2232, 0.811, 0.9398], ["O", 0.6147, 0.3279, 0.7324], ["N", 0.7018, 0.0423, 0.5524], ["N", 0.7426, 0.8939, 0.9623], ["N", 0.5662, 0.7128, 0.7397], ["Hf", 0.6197, 0.1688, 0.5168], ["O", 0.7659, 0.4736, 0.609], ["O", 0.9936, 0.9764, 0.4807], ["Si", 0.4731, 0.563, 0.8638], ["O", 0.5889, 0.7933, 0.8681], ["O", 0.878, 0.8878, 0.891], ["O", 0.9677, 0.2648, 0.5254], ["O", 0.0354, 0.1245, 0.753], ["N", 0.7344, 0.8674, 0.7039], ["N", 0.045, 0.7452, 0.5475], ["O", 0.9611, 0.2898, 0.9696], ["Si", 0.8309, 0.809, 0.9311], ["Si", 0.7333, 0.4333, 0.6577], ["N", 0.2628, 0.0597, 0.6597], ["N", 0.1437, 0.9752, 0.8799], ["Si", 0.4494, 0.6393, 0.7669], ["O", 0.5384, 0.2819, 0.8137], ["O", 0.8644, 0.388, 0.6795], ["N", 0.2893, 0.198, 0.8668], ["O", 0.972, 0.4333, 0.9034], ["O", 0.6409, 0.8954, 0.7907], ["O", 0.7528, 0.4683, 0.859], ["O", 0.1354, 0.6228, 0.4436], ["O", 0.3376, 0.743, 0.7722], ["O", 0.8732, 0.376, 0.4348], ["O", 0.2054, 0.9414, 0.7409], ["Si", 0.0551, 0.5177, 0.8691], ["Hf", 0.0903, 0.0701, 0.6367], ["Si", 0.7002, 0.4588, 0.5648], ["N", 0.6309, 0.6297, 0.4512], ["Hf", 0.9325, 0.197, 0.7085], ["O", 0.281, 0.4802, 0.9568], ["O", 0.4569, 0.4624, 0.4723], ["N", 0.2836, 0.7546, 0.584], ["Hf", 0.0155, 0.8395, 0.8561], ["N", 0.5229, 0.5873, 0.812], ["N", 0.4968, 0.0799, 0.4761], ["O", 0.0608, 0.2556, 0.6669]]}, "structure_after_r2scan": {"lattice_angstrom": [[10.88, 0.0, 0.0], [0.0, 10.88, 0.0], [0.0, 0.0, 31.535]], "sites_fractional": [["Si", 0.0386, 0.0309, 0.436], ["Si", 0.2029, 0.1978, 0.4309], ["Si", 0.0285, 0.5284, 0.433], ["Si", 0.2688, 0.7609, 0.4389], ["Si", 0.4695, 0.9928, 0.432], ["Si", 0.7737, 0.2727, 0.4215], ["Si", 0.5213, 0.5306, 0.4338], ["Si", 0.7359, 0.7357, 0.4336], ["Si", 0.1267, 0.3711, 0.3917], ["Si", 0.362, 0.1243, 0.3852], ["Si", 0.1288, 0.8753, 0.3918], ["Si", 0.3763, 0.63, 0.3886], ["Si", 0.617, 0.3805, 0.3869], ["Si", 0.8861, 0.117, 0.388], ["Si", 0.6252, 0.8822, 0.3909], ["Si", 0.8779, 0.6279, 0.3892], ["Si", 0.002, 0.2523, 0.3456], ["Si", 0.2459, 0.9937, 0.3442], ["Si", 0.0021, 0.7534, 0.3469], ["Si", 0.2523, 0.498, 0.3474], ["Si", 0.4953, 0.25, 0.3455], ["Si", 0.7513, 0.9995, 0.3461], ["Si", 0.5027, 0.7545, 0.3466], ["Si", 0.7515, 0.5019, 0.3458], ["Si", 0.125, 0.125, 0.3019], ["Si", 0.375, 0.375, 0.3019], ["Si", 0.125, 0.625, 0.3019], ["Si", 0.375, 0.875, 0.3019], ["Si", 0.625, 0.125, 0.3019], ["Si", 0.875, 0.375, 0.3019], ["Si", 0.625, 0.625, 0.3019], ["Si", 0.875, 0.875, 0.3019], ["Si", 0.0, 0.0, 0.2588], ["Si", 0.25, 0.25, 0.2588], ["Si", 0.0, 0.5, 0.2588], ["Si", 0.25, 0.75, 0.2588], ["Si", 0.5, 0.0, 0.2588], ["Si", 0.75, 0.25, 0.2588], ["Si", 0.5, 0.5, 0.2588], ["Si", 0.75, 0.75, 0.2588], ["Si", 0.125, 0.375, 0.2156], ["Si", 0.375, 0.125, 0.2156], ["Si", 0.125, 0.875, 0.2156], ["Si", 0.375, 0.625, 0.2156], ["Si", 0.625, 0.375, 0.2156], ["Si", 0.875, 0.125, 0.2156], ["Si", 0.625, 0.875, 0.2156], ["Si", 0.875, 0.625, 0.2156], ["Si", 0.0, 0.25, 0.1725], ["Si", 0.25, 0.0, 0.1725], ["Si", 0.0, 0.75, 0.1725], ["Si", 0.25, 0.5, 0.1725], ["Si", 0.5, 0.25, 0.1725], ["Si", 0.75, 0.0, 0.1725], ["Si", 0.5, 0.75, 0.1725], ["Si", 0.75, 0.5, 0.1725], ["Si", 0.125, 0.125, 0.1294], ["Si", 0.375, 0.375, 0.1294], ["Si", 0.125, 0.625, 0.1294], ["Si", 0.375, 0.875, 0.1294], ["Si", 0.625, 0.125, 0.1294], ["Si", 0.875, 0.375, 0.1294], ["Si", 0.625, 0.625, 0.1294], ["Si", 0.875, 0.875, 0.1294], ["Si", 0.9967, 0.9959, 0.0867], ["Si", 0.2567, 0.2492, 0.0879], ["Si", 0.9998, 0.4958, 0.0877], ["Si", 0.2485, 0.7573, 0.0855], ["Si", 0.5048, 0.9968, 0.0815], ["Si", 0.7444, 0.2547, 0.0865], ["Si", 0.4959, 0.5008, 0.0855], ["Si", 0.7542, 0.7472, 0.0852], ["Si", 0.126, 0.369, 0.0466], ["Si", 0.3712, 0.1259, 0.0415], ["Si", 0.123, 0.8818, 0.041], ["Si", 0.3688, 0.6286, 0.0426], ["Si", 0.6127, 0.3679, 0.0419], ["Si", 0.8684, 0.1238, 0.0459], ["Si", 0.6388, 0.8558, 0.0326], ["Si", 0.8712, 0.6107, 0.0442], ["Si", 0.0266, 0.2173, 0.0074], ["Si", 0.1974, 0.058, 0.0032], ["Si", 0.0124, 0.7264, 0.006], ["Si", 0.2211, 0.5191, 0.0044], ["Si", 0.5041, 0.2334, 0.9945], ["Si", 0.727, 0.0447, 0.9964], ["Si", 0.5137, 0.7201, 0.9953], ["Si", 0.7212, 0.5072, 0.0005], ["O", 0.1786, 0.4791, 0.8847], ["Hf", 0.4175, 0.4294, 0.5329], ["O", 0.9218, 0.985, 0.5774], ["Hf", 0.6724, 0.6964, 0.5172], ["N", 0.6585, 0.5693, 0.6794], ["Hf", 0.2116, 0.65, 0.9195], ["O", 0.7831, 0.539, 0.5301], ["Si", 0.1143, 0.7562, 0.5981], ["N", 0.7612, 0.5914, 0.7749], ["O", 0.4101, 0.4291, 0.8668], ["O", 0.1964, 0.0807, 0.8095], ["Hf", 0.5557, 0.9181, 0.7368], ["Si", 0.6211, 0.2306, 0.6961], ["N", 0.4426, 0.2443, 0.5361], ["Hf", 0.8562, 0.3843, 0.4992], ["Si", 0.7106, 0.5454, 0.9075], ["Hf", 0.641, 0.4034, 0.7891], ["O", 0.1602, 0.7319, 0.7111], ["O", 0.2509, 0.051, 0.9554], ["Si", 0.263, 0.8162, 0.7338], ["O", 0.5064, 0.1411, 0.6841], ["N", 0.1326, 0.487, 0.7153], ["Si", 0.2691, 0.5996, 0.6012], ["O", 0.1018, 0.1703, 0.5863], ["Si", 0.8041, 0.069, 0.5898], ["Si", 0.0635, 0.6257, 0.724], ["O", 0.9402, 0.7838, 0.9664], ["Si", 0.9901, 0.262, 0.578], ["Hf", 0.3518, 0.8607, 0.5359], ["N", 0.3809, 0.8376, 0.6979], ["O", 0.0012, 0.6701, 0.7683], ["N", 0.9348, 0.0373, 0.6782], ["Hf", 0.1427, 0.6242, 0.515], ["N", 0.2663, 0.5198, 0.5527], ["N", 0.2689, 0.7451, 0.4924], ["O", 0.8625, 0.2028, 0.5999], ["O", 0.5289, 0.8062, 0.5343], ["N", 0.2955, 0.3047, 0.7607], ["O", 0.0093, 0.9261, 0.8069], ["O", 0.3771, 0.9297, 0.8963], ["Hf", 0.6583, 0.7424, 0.8145], ["N", 0.9731, 0.4954, 0.8255], ["Si", 0.1485, 0.1249, 0.8577], ["N", 0.1223, 0.6136, 0.6224], ["O", 0.5398, 0.7837, 0.6344], ["O", 0.731, 0.0009, 0.6309], ["N", 0.0588, 0.6838, 0.8827], ["O", 0.7607, 0.6829, 0.9235], ["Hf", 0.3123, 0.3478, 0.9073], ["Hf", 0.6063, 0.8933, 0.5897], ["O", 0.1207, 0.8859, 0.6255], ["O", 0.7023, 0.3317, 0.5424], ["Si", 0.7839, 0.0007, 0.6829], ["O", 0.7931, 0.3083, 0.794], ["Hf", 0.3402, 0.1747, 0.7059], ["O", 0.8496, 0.7341, 0.831], ["O", 0.7362, 0.2369, 0.4708], ["O", 0.0257, 0.2073, 0.8505], ["Hf", 0.7603, 0.6807, 0.7164], ["O", 0.2673, 0.2289, 0.4767], ["O", 0.432, 0.9608, 0.5906], ["O", 0.9405, 0.6206, 0.6919], ["Si", 0.3623, 0.143, 0.5052], ["O", 0.0023, 0.5051, 0.4852], ["O", 0.3792, 0.5719, 0.6345], ["O", 0.4324, 0.2849, 0.9543], ["O", 0.6389, 0.3189, 0.654], ["Si", 0.0955, 0.0131, 0.7784], ["O", 0.3832, 0.5423, 0.7334], ["O", 0.2854, 0.0257, 0.522], ["O", 0.619, 0.1341, 0.9814], ["O", 0.6139, 0.6097, 0.9914], ["O", 0.8178, 0.258, 0.901], ["Hf", 0.026, 0.4548, 0.6578], ["O", 0.7534, 0.7913, 0.564], ["N", 0.3647, 0.6788, 0.884], ["O", 0.3783, 0.8761, 0.4384], ["Hf", 0.9095, 0.8719, 0.5274], ["O", 0.4836, 0.7838, 0.9507], ["Si", 0.8976, 0.6129, 0.8011], ["O", 0.5643, 0.5628, 0.9037], ["O", 0.422, 0.0746, 0.7589], ["N", 0.7376, 0.1349, 0.7076], ["Hf", 0.4889, 0.6583, 0.676], ["O", 0.0072, 0.3968, 0.5973], ["Si", 0.4551, 0.8012, 0.8986], ["Si", 0.2393, 0.9478, 0.9172], ["Hf", 0.8883, 0.3275, 0.8457], ["Hf", 0.372, 0.2014, 0.805], ["O", 0.3183, 0.3468, 0.6825], ["Hf", 0.3215, 0.9041, 0.6393], ["Si", 0.2758, 0.4223, 0.7251], ["O", 0.5619, 0.527, 0.5568], ["O", 0.1156, 0.624, 0.988], ["Si", 0.8718, 0.3555, 0.9336], ["N", 0.7934, 0.7895, 0.4801], ["N", 0.7609, 0.455, 0.9514], ["O", 0.2113, 0.8194, 0.942], ["O", 0.6023, 0.3347, 0.7329], ["N", 0.6902, 0.0495, 0.554], ["N", 0.7226, 0.8931, 0.984], ["N", 0.5571, 0.7207, 0.7432], ["Hf", 0.6144, 0.1733, 0.5167], ["O", 0.7565, 0.4798, 0.6099], ["O", 0.9913, 0.979, 0.4812], ["Si", 0.4616, 0.5671, 0.8652], ["O", 0.5769, 0.7973, 0.8695], ["O", 0.8477, 0.9014, 0.904], ["O", 0.9621, 0.2722, 0.527], ["O", 0.0209, 0.1241, 0.7564], ["N", 0.7215, 0.8726, 0.7049], ["N", 0.0391, 0.7524, 0.5492], ["O", 0.9598, 0.2908, 0.9687], ["Si", 0.8103, 0.8122, 0.9421], ["Si", 0.7233, 0.4408, 0.6591], ["N", 0.2538, 0.0608, 0.6632], ["N", 0.1232, 0.9873, 0.8845], ["Si", 0.4386, 0.6447, 0.7689], ["O", 0.5304, 0.2856, 0.8149], ["O", 0.8539, 0.3938, 0.6805], ["N", 0.276, 0.2069, 0.8699], ["O", 0.9638, 0.4417, 0.9051], ["O", 0.6278, 0.9065, 0.7926], ["O", 0.7469, 0.4812, 0.863], ["O", 0.1381, 0.6298, 0.4441], ["O", 0.3243, 0.7436, 0.7751], ["O", 0.8719, 0.3818, 0.4349], ["O", 0.187, 0.9385, 0.7469], ["Si", 0.0425, 0.5315, 0.871], ["Hf", 0.0823, 0.0746, 0.6395], ["Si", 0.6961, 0.4651, 0.565], ["N", 0.6273, 0.6312, 0.4519], ["Hf", 0.9226, 0.1996, 0.7114], ["O", 0.2742, 0.4885, 0.9576], ["O", 0.4482, 0.4651, 0.4729], ["N", 0.2756, 0.7586, 0.5858], ["Hf", 0.9861, 0.8531, 0.8643], ["N", 0.5124, 0.5903, 0.8136], ["N", 0.4884, 0.0785, 0.4767], ["O", 0.0519, 0.2584, 0.67]]}, "definitions": "The barrier for holes is the channel's valence edge less the insulator's, and that for electrons is the insulator's conduction edge less the channel's. By our own rule, the glass's valence edge passes over one filled level for every 20 anions, which in oxides usually puts it 0.2 to 0.7 eV under the highest, and with nitrogen can put it further. Its conduction edge passes over up to as many empty levels that are spread over fewer than ten atoms.", "run_times": ["r²SCAN and HSE06 on the channel's crystal in our DFT code (8 atoms): 26 s on 16 vCPUs (Intel Xeon).", "melt, quench and vibrations of the glass with PET-MAD, 6 runs (115 atoms): 854 to 1,051 s each on 4 vCPUs (Intel Xeon).", "r²SCAN relaxation of the glass in our DFT code, 6 runs (115 atoms): 236 to 653 s each on 16 vCPUs (AMD EPYC, Intel Xeon).", "levels of the glass in our DFT code, once with HSE06 and twice with dielectric-dependent PBE0, 6 runs (115 atoms): 371 to 862 s each on 16 vCPUs (AMD EPYC, Intel Xeon).", "melt and quench of the insulator on the channel with PET-MAD, 10 runs (228 atoms): 1,115 to 1,429 s each on 16 vCPUs (AMD EPYC).", "r²SCAN relaxation of the stack in our DFT code, 10 runs (228 atoms): 126 to 546 s each on 16 vCPUs (AMD EPYC, Intel Xeon)."]}